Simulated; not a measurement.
{"material": "amorphous B₃₀Y₂₆Zr₂₄Si₂₀ oxide", "nominal_atomic_percent": {"B": 11.03, "O": 63.24, "Si": 7.35, "Y": 9.56, "Zr": 8.82}, "how_its_cells_were_made": "The learned potential PET-MAD-S 1.6 cooled 6 melts of about 99 atoms (starting temperature 3900 to 4400 K) at 110 to 120 K/ps, with its pressure corrected to DFT's, to 45% of their starting temperature, and then to 300 K in a few ps. VASP, in r²SCAN+rVV10 without spin, then relaxed each glass's atoms and volume at 0 K. Springs kept the hot anions from pairing. So fast a quench leaves more disorder than a real glass has, and the composition may really crystallise or unmix.", "caution": "Some of these results are doubtful; see the notes after them.", "cell": "Number 4 of 6. One cell's values scatter about the glass's.", "atoms_in_the_cell": {"B": 11, "O": 62, "Si": 7, "Y": 9, "Zr": 9}, "structure": {"method": "A learned potential's quench, last relaxed in r²SCAN+rVV10 by our DFT code.", "cubic_cell_side_angstrom": 10.768, "positions_angstrom": {"B": [[5.85, 2.78, 5.17], [9.22, 8.64, 9.38], [2.1, 6.47, 1.61], [7.26, 1.52, 6.68], [4.97, 7.69, 10.11], [5.56, 6.66, 2.76], [9.15, 5.95, 2.29], [9.48, 0.82, 4.09], [7.91, 8.96, 7.15], [2.94, 9.04, 7.66], [1.88, 6.98, 4.05]], "O": [[5.88, 7.85, 3.28], [8.75, 0.85, 2.89], [6.77, 9.44, 7.65], [7.03, 2.23, 5.53], [7.64, 5.49, 6.09], [0.06, 4.14, 9.72], [1.99, 6.07, 2.96], [3.36, 10.44, 10.68], [2.61, 4.48, 9.18], [6.15, 1.17, 10.3], [4.35, 3.65, 0.06], [4.13, 0.8, 2.7], [10.05, 6.53, 5.95], [1.51, 0.02, 2.79], [9.54, 3.94, 6.82], [1.84, 7.7, 1.18], [9.12, 6.13, 8.27], [5.75, 10.37, 4.5], [0.9, 0.92, 6.16], [0.5, 8.89, 6.23], [5.24, 6.4, 6.24], [8.95, 6.14, 0.93], [3.18, 0.13, 5.09], [8.4, 0.79, 6.8], [9.64, 9.17, 2.04], [7.27, 10.13, 1.52], [8.57, 6.89, 3.11], [4.58, 6.86, 9.27], [1.11, 2.96, 7.67], [4.75, 5.68, 3.25], [3.57, 1.81, 8.87], [3.83, 8.58, 6.76], [2.6, 5.48, 0.8], [5.64, 4.12, 5.1], [0.18, 2.2, 2.03], [1.07, 5.73, 7.71], [5.85, 4.28, 7.77], [9.82, 4.9, 2.82], [1.2, 0.59, 9.94], [3.3, 4.2, 6.31], [6.69, 3.99, 10.47], [2.12, 8.08, 8.25], [9.65, 2.05, 4.63], [1.2, 8.15, 3.91], [6.46, 1.62, 7.78], [2.04, 2.91, 4.3], [9.98, 10.41, 4.5], [5.45, 8.5, 0.2], [9.55, 0.34, 0.36], [8.15, 8.83, 10.14], [3.83, 3.45, 2.58], [6.12, 6.21, 1.53], [2.51, 6.46, 5.14], [2.83, 10.37, 8.01], [9.55, 1.78, 8.87], [9.05, 3.1, 0.64], [10.51, 8.36, 9.7], [9.1, 8.92, 7.96], [1.95, 2.86, 0.49], [4.72, 2.02, 4.99], [7.99, 8.5, 5.87], [7.06, 3.34, 2.61]], "Si": [[2.82, 4.12, 10.76], [8.82, 10.52, 1.67], [2.76, 0.47, 9.41], [6.12, 5.07, 6.39], [9.11, 5.49, 6.76], [1.11, 4.34, 8.5], [4.51, 0.53, 4.25]], "Y": [[0.89, 9.54, 0.82], [5.73, 8.52, 5.59], [5.21, 10.65, 1.0], [2.79, 2.03, 6.54], [8.67, 4.79, 10.04], [9.67, 8.13, 4.48], [7.54, 7.92, 1.37], [7.83, 0.28, 9.1], [3.35, 6.28, 7.39]], "Zr": [[9.11, 3.07, 2.65], [2.16, 2.03, 2.54], [5.58, 4.21, 1.69], [10.11, 2.03, 6.86], [5.53, 2.85, 9.27], [3.32, 4.58, 4.35], [0.18, 7.61, 7.68], [1.29, 10.17, 4.82], [10.69, 2.16, 10.64]]}}, "density": {"method": "The volume that VASP's r²SCAN+rVV10 gave after the learned potential's quench.", "known_error": "It was 4% from the measured density (root mean square) in 45 oxide glasses and dense films.", "g_per_cm3": 3.89}, "thermal_conductivity": {"method": "Calculated by the harmonic theory of Allen and Feldman, in r²SCAN+rVV10 without spin, by our plane-wave PAW DFT code. That relaxed the cell's atoms again at its volume, to 0.003 eV/Å, and found its force constants by perturbation theory, at 500 eV and Γ. They were interpolated to 4×4×4 wavevectors, with the long-ranged forces of the Born charges. A mode's diffusivity sums its couplings to the others by the heat flux, and we gave that sum's delta function a Gaussian's standard deviation of 1.3 meV, which is four spacings of the lower half of the modes. The modes have Bose–Einstein statistics, and the structure is frozen at every temperature. Anharmonicity, the long free paths of sound waves, any electrons' heat and a film's interfaces are left out.", "known_error": "It usually reads low, and it failed its check on films. For about 55 bulk oxide glasses at room temperature, it gave a median 0.8 of the measured value, and 0.65 to 1.1 for eight in ten. About a quarter of those were measured as diffusivities, which we multiplied by our own heat capacities. For 19 oxide and nitride films the median was 0.8 too, but that range was 0.5 to 1.6, and it predicted the changes between one laboratory's films no better than assuming none. In–Zn and In–Ga–Zn oxides read 0.45 to 0.75, and no oxide of Hf or Zr could be checked. Other temperatures are nearly unchecked, and the cold values can be much lower still, as Si₃N₄'s was at 100 K.", "at_300_k_w_per_m_k": 0.756, "along_x_y_and_z_at_300_k_w_per_m_k": [0.759, 0.786, 0.724], "by_temperature_w_per_m_k": {"100 K": 0.41, "150 K": 0.553, "200 K": 0.647, "250 K": 0.711, "300 K": 0.756, "400 K": 0.814, "500 K": 0.848, "600 K": 0.869}}, "dielectric_response": {"method": "Perturbation theory in r²SCAN+rVV10 by our DFT code, on a shifted 2×2×2 mesh, with the ions' part from the harmonic modes at Γ. One soft mode can dominate that part in a cell.", "known_error": "These weren't themselves checked against measurements. In 356 oxide cells both constants were a median 2% above those of a method in VASP, whose static constant erred by about 25% against measured oxides. That one was 1.6 to 1.8 times too high for five of nine films with much La or Zr, and only 0.4 to 0.6 of the four highest measured constants, those of Nb₂O₅, SrTa₂O₆, LaLuO₃ and a bismuth borate.", "electronic_dielectric_constant": 3.28, "static_dielectric_constant": 10.9, "mean_born_charges_e": {"B": 2.18, "O": -2.03, "Si": 3.41, "Y": 3.81, "Zr": 4.84}}, "notes_on_the_results": {"caution": ["In this cell, as last relaxed in r²SCAN+rVV10 by our DFT code, boron has only two neighbours within 2 Å at 1 of 11 sites. The learned potential's fast quench often leaves such atoms, which a real glass needn't have. In r²SCAN+rVV10, cells with them typically have a harmonic mode at 1,800 to 2,100 cm⁻¹, which cells without them lack."]}, "run_times": ["r²SCAN+rVV10 relaxation, perturbation theory with a field and Allen–Feldman sums in our DFT code (98 atoms): 498 s on 16 vCPUs (AMD EPYC)."]}